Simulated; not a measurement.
{"formula": "Ba2SrZn2Ge2", "space_group": "R-3m", "property": "one free layer's structure and bands, and the energy to peel it off the crystal", "method": {"name": "r²SCAN+rVV10", "program": "dft", "known_error": "Layers with moments or a Hubbard U are all but untested against measurement, and in our tests of r²SCAN+rVV10 on others its exfoliation energies lay within the wide scatter of measurements for three crystals and 35% under the one measurement for a fourth, and of gapless layers only graphene has been compared, whose work function it put 0.3 eV too low."}, "notes": ["The layer's values leave out spin–orbit coupling.", "r²SCAN can give a metal moments that the real one lacks, so the layer's may be false, and so may the bands that it has with them.", "The layer was relaxed with about 14 Å of vacuum between its images, keeping its symmetry, and wasn't tested for distortions or unstable vibrations. Its cell is converged to about 0.3% by its stress, with any steps made between relaxations in fixed cells.", "The space group and the ground state are the bulk crystal's, as are the sizes of the errors in the later notes, though their warnings about the method hold for the layer too."], "caution": "Some of these results are doubtful; see the notes after them.", "structure": {"free_layer": {"layer_group_in_its_standard_setting": "p-3m1", "cell": {"a": 4.369, "b": 4.369, "gamma": 120.0}, "columns": ["element", "x", "y", "height_Å", "moment_within_its_sphere_μB"], "atoms": [["Ba", 0.0, 0.0, -4.538, 0.15], ["Ba", 0.0, 0.0, 4.538, 0.15], ["Sr", 0.0, 0.0, 0.0, 0.05], ["Zn", 0.6667, 0.3333, -2.272, 0.04], ["Zn", 0.3333, 0.6667, 2.272, 0.04], ["Ge", 0.3333, 0.6667, -2.238, 0.0], ["Ge", 0.6667, 0.3333, 2.238, 0.0]], "relaxed_in": "r²SCAN+rVV10"}, "bulk_crystal": {"cell": {"a": 4.357, "c": 40.322}, "sites": [["Ba", "6c", 0, 0, 0.1136], ["Sr", "3a", 0, 0, 0], ["Zn", "6c", 0, 0, 0.389], ["Ge", "6c", 0, 0, 0.2774]], "relaxed_in": "r²SCAN+rVV10", "starting_structure": "a calculated one from the Alexandria database"}}, "values": {"exfoliation_energy_meV_per_Å2": 40.9, "exfoliation_energy_meV_per_atom": 96, "exfoliation_energy_from_a_better_stacking_meV_per_Å2": 41.2, "layer_band_gap_eV": 0.0, "layer_gap_of_one_spin_eV": 0.2, "layer_work_function_eV": 2.77, "layer_magnetic_order": "ferromagnetic", "layer_net_moment_μB_per_formula_unit": 1.96, "layer_thickness_between_outermost_nuclei_Å": 9.08, "layer_strain_when_freed_percent": 0.3, "layer_spacing_in_the_crystal_Å": 13.44, "shortest_contact_between_layers_Å": 4.96}, "ground_state": {"method": "r²SCAN+rVV10", "program": "dft", "energy_above_hull_meV_per_atom": 61, "magnetic_order": "none"}, "notes_on_the_results": {"notes": ["Those differ slightly, which adds to the error of any difference between the runs, and can by itself fail a check.", "By an estimate from runs of rigid layers, the crystal would gain 0.3 meV/Å² by sliding its layers to another stacking.", "The layer's bands touch or nearly do, so in this method any gap is under 0.05 eV.", "Those are one spin's bands, and the other spin has a gap.", "Unlike the crystal, the free layer has moments, from a start with parallel spins, which alone was tried.", "The shortest contact between the crystal's layers is Ba–Ba, which may be partly a chemical bond, unlike those in the van der Waals crystals of our tests."]}, "run_times": {"this_property": ["r²SCAN+rVV10 single point, 4 runs (7 atoms, 845 k-points): 14 to 24 s each on 16 vCPUs (AMD EPYC), summing to 71 s.", "r²SCAN+rVV10 single point (7 atoms, 169 k-points, cell with vacuum): 34 s on 4 vCPUs (AMD EPYC).", "r²SCAN+rVV10 single point, 3 runs (7 atoms, 169 k-points, spin-polarised, cell with vacuum): 28 to 52 s each on 16 vCPUs (AMD EPYC), summing to 1.9 min.", "r²SCAN+rVV10 relaxation in a fixed cell, 3 runs (7 atoms, 169 k-points, spin-polarised, cell with vacuum): from 51 s (3 steps) to 77 s (4 steps) on 16 vCPUs (AMD EPYC), summing to 3.2 min.", "r²SCAN+rVV10 single point with band energies, 6 runs (7 atoms, 169 k-points, spin-polarised, cell with vacuum): from 30 s (bands at 12 k-points) to 40 s (bands at 79 k-points) on 16 vCPUs (AMD EPYC), summing to 3.5 min.", "Together these used 2.7 vCPU-hours."]}}